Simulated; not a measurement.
{"material": "amorphous Al₅₁Si₄₉ oxynitride with 37% N", "family": "silicate glasses and oxynitrides", "design": {"base": "Si", "second": "Al", "second_percent": 51, "third": null, "third_percent": 0, "fourth": null, "fourth_percent": 0, "nitrogen": 37}, "nominal_atomic_percent": {"Al": 20.63, "N": 22.04, "O": 37.52, "Si": 19.82}, "method": "One cell of this glass, which learned potentials quenched from the melt and DFT then relaxed. One cell's values scatter about the glass's. Springs kept the hot anions from pairing. So fast a quench leaves more disorder than a real glass has, and the composition may really crystallise or unmix. VASP then calculated the cells in r²SCAN+rVV10 at one k-point, without spin. A learned potential proposes how the ions follow a strain or a field, and directions in which it slides are pinned. That can leave one cell's modulus a fifth too high. The moduli are Voigt's averages, an upper bound. Neighbours are counted within 1.32 times the cation's usual distance to its three nearest anions, and their means are over the cations. The mean bond length averages each kind of bond's median. The formation energy is from the elements' crystals and molecules, with no correction. The electrons' responses are plain r²SCAN's. The spectrum is of independent electrons on a finer mesh, with the empty bands raised by HSE06's shift. Tauc's line is fitted where α is 30,000 to 200,000 per cm, and no gap is given where it ends well below the cells' lowest transitions. The index is at 633 nm, from ε∞ in a finite field, with that spectrum's dispersion.", "check_against_measurements": {"summary": "Against measurements on dense films and bulk glasses of oxides and oxynitrides, this method's mean error, and its root-mean-square error in a change, were: density 1% low and 5% (45 cases); Young's modulus 18% low and 21% (29 cases); index 1% high and 3% (34 cases); dielectric constant κ 3% low and 37% (76 cases); Tauc gap 13% low and 23% (31 cases, and 1 with no value). Over amorphous materials of all sorts, they were 1% high and 2% for 50 bond lengths, and 1% high and 13% for 53 coordination numbers. No formation energy or thermal conductivity was compared.", "properties": {"density": {"bar": "met", "least_change_taken_as_resolved": "12%"}, "Young's modulus": {"bar": "missed, with an error in a change of 21% (23% among films), against a bar of 11% and 64% for predicting no change", "least_change_taken_as_resolved": "26%"}, "refractive index": {"bar": "missed, with an error in a change of 4.1% among films, against a bar of 3.5% and 19% for predicting no change", "least_change_taken_as_resolved": "7%"}, "dielectric constant κ": {"bar": "missed, with an error in a change of 37% (45% among films), against a bar of 15% and 90% for predicting no change", "least_change_taken_as_resolved": "57%"}, "Tauc gap": {"bar": "missed, with an error in a change of 23%, against a bar of 9% and 39% for predicting no change", "least_change_taken_as_resolved": "26%"}, "mean bond length": {"bar": "missed, with an error in a change of 2.7% among films, against a bar of 2% and 22% for predicting no change", "least_change_taken_as_resolved": "4%"}, "mean coordination number": {"bar": "missed, with an error in a change of 13% (15% among films), against a bar of 10% and 69% for predicting no change", "least_change_taken_as_resolved": "17%"}}}, "atoms_in_the_cell": {"Al": 22, "N": 22, "O": 38, "Si": 19}, "density_g_per_cm3": 2.853, "youngs_modulus_gpa": 158.659, "mean_coordination": 4.073, "mean_bond_length_angstrom": 1.764, "formation_energy_ev_per_atom": -2.303, "static_dielectric_constant": 7.177, "refractive_index": 1.759, "tauc_gap_ev": 5.19, "bulk_modulus_gpa": 107.385, "shear_modulus_gpa": 63.274, "electronic_dielectric_constant": 3.031, "hse06_gap_between_levels_at_gamma_ev": 4.641, "failures": [], "structure_from_the_learned_potential": {"cubic_cell_side_angstrom": 10.593, "positions_angstrom": {"Al": [[6.499, 1.551, 8.73], [3.742, 0.153, 8.255], [4.058, 2.787, 10.083], [3.908, 7.38, 1.271], [5.241, 0.605, 6.015], [6.226, 1.481, 1.349], [9.482, 2.61, 8.288], [9.604, 9.962, 0.35], [6.798, 7.445, 7.108], [7.724, 9.425, 5.226], [8.34, 1.357, 6.399], [1.978, 5.045, 1.706], [0.332, 4.995, 7.82], [6.669, 6.283, 0.39], [10.092, 7.653, 3.868], [2.667, 7.839, 3.54], [4.075, 0.166, 2.932], [1.407, 8.565, 1.382], [0.648, 10.395, 7.189], [6.006, 2.262, 3.854], [8.58, 4.778, 2.659], [2.686, 9.583, 5.452]], "N": [[8.41, 6.757, 0.102], [9.087, 3.297, 9.987], [2.309, 6.801, 1.972], [6.822, 5.672, 6.47], [5.222, 10.576, 1.466], [4.265, 9.358, 9.337], [1.19, 8.557, 7.581], [2.428, 2.866, 5.994], [5.043, 6.884, 10.556], [9.302, 9.007, 9.361], [1.061, 10.388, 5.422], [6.124, 2.532, 10.311], [8.249, 4.45, 4.405], [9.324, 6.456, 2.748], [10.434, 0.918, 2.988], [9.283, 4.393, 7.161], [7.371, 1.716, 2.8], [9.555, 0.584, 7.635], [2.672, 1.255, 2.305], [0.887, 8.729, 3.185], [2.41, 3.937, 3.22], [7.756, 8.98, 6.953]], "O": [[0.849, 8.032, 10.443], [2.864, 7.01, 9.12], [3.952, 10.081, 6.53], [7.038, 0.512, 5.561], [1.542, 5.846, 6.944], [2.498, 7.718, 5.335], [3.285, 3.206, 8.604], [3.163, 9.083, 1.086], [9.42, 2.289, 5.477], [2.036, 0.904, 7.899], [5.932, 3.389, 5.146], [4.853, 0.991, 4.35], [6.902, 7.294, 2.002], [8.238, 6.735, 8.153], [9.44, 3.257, 2.042], [0.324, 4.309, 4.842], [9.07, 8.938, 1.651], [4.536, 7.517, 2.931], [6.599, 8.325, 4.481], [0.704, 3.231, 8.184], [7.048, 4.748, 9.108], [0.751, 2.193, 0.662], [7.681, 2.389, 7.699], [8.84, 0.895, 0.816], [0.557, 4.763, 0.724], [4.968, 2.671, 2.42], [3.692, 1.025, 10.07], [5.123, 1.264, 7.672], [3.395, 9.475, 3.86], [0.029, 6.45, 8.882], [5.25, 7.406, 7.824], [0.776, 10.268, 0.835], [6.012, 5.74, 3.909], [9.263, 9.372, 4.356], [10.473, 7.159, 5.471], [7.268, 4.635, 1.149], [3.252, 3.694, 0.849], [7.255, 0.064, 9.086]], "Si": [[2.178, 2.584, 7.609], [1.085, 1.019, 1.745], [7.448, 3.716, 10.334], [7.832, 5.178, 7.694], [4.16, 10.169, 0.226], [1.226, 7.314, 6.324], [9.443, 3.899, 5.429], [3.33, 2.832, 2.293], [1.371, 7.614, 9.005], [0.17, 10.129, 4.025], [8.584, 7.433, 1.624], [1.799, 3.65, 4.754], [6.043, 7.27, 3.422], [10.302, 3.422, 0.585], [8.413, 9.897, 8.234], [8.949, 1.556, 2.311], [9.202, 7.325, 9.366], [4.411, 7.659, 9.147], [6.713, 4.804, 5.049]]}}, "structure_relaxed_by_dft": {"cubic_cell_side_angstrom": 10.594, "positions_angstrom": {"Al": [[6.494, 1.554, 8.727], [3.74, 0.156, 8.259], [4.056, 2.794, 10.088], [3.904, 7.383, 1.271], [5.241, 0.593, 6.019], [6.244, 1.465, 1.345], [9.484, 2.599, 8.298], [9.601, 9.963, 0.353], [6.808, 7.454, 7.099], [7.724, 9.431, 5.219], [8.34, 1.36, 6.4], [1.988, 5.051, 1.71], [0.33, 4.99, 7.805], [6.669, 6.278, 0.376], [10.103, 7.661, 3.864], [2.677, 7.852, 3.535], [4.081, 0.168, 2.929], [1.403, 8.561, 1.381], [0.645, 10.394, 7.204], [6.019, 2.252, 3.863], [8.581, 4.779, 2.663], [2.685, 9.59, 5.451]], "N": [[8.408, 6.764, 0.101], [9.09, 3.306, 9.992], [2.305, 6.81, 1.98], [6.818, 5.676, 6.474], [5.227, 10.569, 1.464], [4.234, 9.351, 9.34], [1.189, 8.555, 7.586], [2.434, 2.858, 5.994], [5.041, 6.892, 10.555], [9.308, 9.014, 9.362], [1.054, 10.387, 5.435], [6.126, 2.535, 10.313], [8.238, 4.46, 4.411], [9.333, 6.459, 2.749], [10.442, 0.922, 2.983], [9.277, 4.388, 7.16], [7.378, 1.718, 2.796], [9.561, 0.601, 7.654], [2.675, 1.259, 2.296], [0.892, 8.742, 3.185], [2.414, 3.94, 3.225], [7.768, 8.994, 6.95]], "O": [[0.84, 8.013, 10.45], [2.862, 6.997, 9.113], [3.948, 10.081, 6.534], [7.037, 0.516, 5.558], [1.544, 5.845, 6.937], [2.496, 7.728, 5.334], [3.28, 3.212, 8.613], [3.157, 9.085, 1.092], [9.409, 2.287, 5.459], [2.04, 0.902, 7.907], [5.931, 3.38, 5.156], [4.866, 0.978, 4.351], [6.905, 7.283, 2.007], [8.237, 6.745, 8.153], [9.451, 3.264, 2.044], [0.319, 4.302, 4.847], [9.057, 8.942, 1.65], [4.534, 7.526, 2.936], [6.612, 8.298, 4.499], [0.699, 3.227, 8.177], [7.054, 4.763, 9.123], [0.752, 2.193, 0.648], [7.682, 2.391, 7.706], [8.841, 0.898, 0.806], [0.574, 4.766, 0.721], [4.974, 2.655, 2.429], [3.71, 1.029, 10.067], [5.122, 1.259, 7.672], [3.389, 9.488, 3.861], [0.026, 6.44, 8.879], [5.261, 7.423, 7.823], [0.773, 10.264, 0.831], [5.996, 5.73, 3.909], [9.267, 9.385, 4.356], [10.475, 7.166, 5.47], [7.274, 4.638, 1.153], [3.266, 3.705, 0.857], [7.254, 0.069, 9.086]], "Si": [[2.181, 2.584, 7.611], [1.09, 1.02, 1.735], [7.448, 3.713, 10.34], [7.829, 5.185, 7.696], [4.159, 10.166, 0.226], [1.227, 7.32, 6.328], [9.431, 3.898, 5.427], [3.336, 2.834, 2.301], [1.369, 7.607, 9.006], [0.178, 10.14, 4.029], [8.586, 7.431, 1.625], [1.795, 3.642, 4.758], [6.039, 7.262, 3.424], [10.308, 3.428, 0.584], [8.416, 9.903, 8.237], [8.955, 1.556, 2.307], [9.206, 7.331, 9.368], [4.407, 7.655, 9.142], [6.7, 4.804, 5.057]]}}, "run_times": ["melt and quench on the learned potential PET-MAD-S 1.6 (with VASP's single points, to correct its pressure), 6 runs (99 to 101 atoms): 5,930 to 7,014 s each on 4 vCPUs (AMD EPYC).", "r²SCAN+rVV10 relaxation in VASP, 6 runs (99 to 101 atoms): 152 to 371 s each on 16 vCPUs (AMD EPYC, Intel Xeon).", "r²SCAN response to a field in VASP, 4 runs (99 to 101 atoms): 545 to 828 s each on 16 vCPUs (AMD EPYC).", "r²SCAN+rVV10 force constants in VASP, 4 runs (99 to 101 atoms): 332 to 773 s each on 16 vCPUs (AMD EPYC, Intel Xeon).", "r²SCAN+rVV10 elastic constants in VASP, 6 runs (99 to 101 atoms): 493 to 919 s each on 16 vCPUs (AMD EPYC).", "HSE06 levels in VASP, 4 runs (99 to 101 atoms): 78 to 121 s each on 16 vCPUs (AMD EPYC).", "r²SCAN optical spectrum in VASP, 4 runs (99 to 101 atoms): 357 to 488 s each on 16 vCPUs (AMD EPYC)."]}